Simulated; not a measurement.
{"formula": "C16H13Br2ClN2O3", "space_group": "P2_1", "property": "spin–orbit splittings at the band edges", "method": {"name": "r²SCAN with spin–orbit coupling", "program": "dft", "known_error": "In our tests on 11 semiconductors with no atom heavier than tellurium, r²SCAN's split-off energies were typically 5% under the measured ones (in Carrier and Wei, arXiv:cond-mat/0403409), while its gaps are usually too narrow, and its spin splittings have had only one test against measurement (Sakano et al., arXiv:1205.3005)."}, "notes": ["The bands, and so the gap, were made self-consistent with spin–orbit coupling, with no atom moved.", "Coordinates of k are in the reciprocal axes of the conventional cell.", "The remaining notes are on the crystal's structure and ground state.", "In a crystal of molecules, the gap in r²SCAN+rVV10 was typically 35 to 45% narrower than by G₀W₀ in our tests."], "structure": {"cell": {"a": 8.077, "b": 13.69, "c": 8.388, "beta": 116.02}, "sites": [["C", "2a", 0.0278, 0, 0.2651], ["C", "2a", 0.0419, 0.8007, 0.6067], ["C", "2a", 0.0472, 0.5638, 0.043], ["C", "2a", 0.0939, 0.5524, 0.9019], ["C", "2a", 0.1089, 0.1497, 0.4678], ["C", "2a", 0.1537, 0.6155, 0.1965], ["C", "2a", 0.1829, 0.0638, 0.4052], ["C", "2a", 0.1958, 0.3055, 0.0727], ["C", "2a", 0.2616, 0.5947, 0.927], ["C", "2a", 0.2652, 0.3059, 0.9478], ["C", "2a", 0.2898, 0.357, 0.2291], ["C", "2a", 0.3163, 0.6567, 0.2108], ["C", "2a", 0.3747, 0.6454, 0.0792], ["C", "2a", 0.4267, 0.3576, 0.9852], ["C", "2a", 0.4486, 0.9611, 0.5752], ["C", "2a", 0.4503, 0.4059, 0.2548], ["H", "2a", 0.0548, 0.4698, 0.6732], ["H", "2a", 0.066, 0.3418, 0.5], ["H", "2a", 0.0986, 0.9398, 0.2354], ["H", "2a", 0.1068, 0.8449, 0.7258], ["H", "2a", 0.0708, 0.2659, 0.0488], ["H", "2a", 0.1102, 0.6235, 0.3007], ["H", "2a", 0.1437, 0.775, 0.564], ["H", "2a", 0.1967, 0.2663, 0.824], ["H", "2a", 0.2709, 0.0907, 0.3461], ["H", "2a", 0.2431, 0.361, 0.3316], ["H", "2a", 0.2639, 0.0066, 0.6644], ["H", "2a", 0.5051, 0.6747, 0.0948], ["H", "2a", 0.4836, 0.3601, 0.8894], ["O", "2a", 0.0396, 0.2189, 0.345], ["O", "2a", 0.112, 0.1544, 0.6133], ["O", "2a", 0.5052, 0.9643, 0.4612], ["N", "2a", 0.2928, 0.0056, 0.5584], ["N", "2a", 0.4808, 0.9065, 0.864], ["Br", "2a", 0.1732, 0.0072, 0.9699], ["Br", "2a", 0.3455, 0.5822, 0.7492], ["Cl", "2a", 0.4493, 0.7252, 0.3975]], "relaxed_in": "r²SCAN+rVV10", "starting_structure": "a measured one from the Crystallography Open Database"}, "values": {"r²SCAN_gap_without_the_coupling_eV": 3.56, "r²SCAN_gap_with_the_coupling_eV": 3.55, "valence_top_at": "Γ", "conduction_bottom_at": "zone-boundary point k = (0.5, 0, −0.5)", "valence_spin_splitting_meV": 0, "valence_spin_splitting_coefficient_α_eV_Å": "under 0.05", "conduction_spin_splitting_meV": 0, "conduction_spin_splitting_coefficient_α_eV_Å": "under 0.05"}, "ground_state": {"method": "r²SCAN+rVV10", "program": "dft", "energy_above_hull_meV_per_atom": 295, "magnetic_order": "none"}, "notes_on_the_results": {"notes": ["Without the coupling, neither edge is a threefold level that lies clear of the other bands, so no split-off energy is given.", "Spins at the valence edge: the band's two branches lie within 1 meV of each other. Near Γ they have no splitting that is linear in k, or one with a coefficient under 0.05 eV Å. The fit gives about 0.009, which is too small to be resolved here.", "Spins at the conduction edge: the band's two branches lie within 1 meV of each other. Near the zone-boundary point k = (0.5, 0, −0.5) they have no splitting that is linear in k, or one with a coefficient under 0.05 eV Å. The fit gives about 0.008, which is too small to be resolved here."]}, "run_times": {"this_property": ["r²SCAN single point, 2 runs (74 atoms): 25 s (12 k-points) and 51 s (48 k-points) on 16 vCPUs (Intel Xeon).", "r²SCAN single point with band energies, 2 runs (74 atoms, 12 k-points): 33 s (bands at 18 k-points) and 46 s (bands at 48 k-points) on 16 vCPUs (Intel Xeon).", "r²SCAN+SOC single point with band energies (74 atoms, 12 k-points, with a search for the band edges over many further k-points): 4.8 min on 16 vCPUs (Intel Xeon).", "Together these used 2.0 vCPU-hours."]}}